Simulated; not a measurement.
{"formula": "Pb2SmAl3O8", "space_group": "Pn-3m", "property": "point defect", "of": {"defect": "Tb on Sm's site"}, "method": {"name": "HSE06 supercell at one k-point, with the atoms held where r²SCAN left them after a search in PBEsol, and corrected for its size, with the 4f electrons of Tb held in the core, as many as Tb³⁺ has", "program": "VASP 6.6.1, with our DFT code for the band gap and the permittivities, and pydefect 0.10.1 for the correction", "known_error": "This sort of defect wasn't checked systematically, but donors' levels deeper than 0.1 eV were 0.3 eV from measured ones on average, and anion vacancies' 0.5 eV; any level at which the 4f shell of Tb gains or loses an electron is missing, and so is any charge that needs one."}, "notes": ["An electron that might trap itself beside it wasn't sought.", "The remaining notes are on the crystal's structure and ground state.", "Sm is calculated as trivalent, with its 4f electrons held in the core, so their moment and levels are left out. Its PAW file is pslibrary's, regenerated with an added f projector that was set by agreement with VASP.", "Sm's empty 4f level may really lie below the conduction band, and narrow the gap.", "The gap in r²SCAN is usually too narrow, unless a real 4f level lies inside it.", "With spin–orbit coupling a gap in r²SCAN is usually too narrow, so it needn't be nearer the real one than the gap without.", "The ground state's values with spin–orbit coupling are our DFT code's without it, plus the changes that VASP finds in r²SCAN, since our DFT code can't add it with our PAW files that hold 4f electrons in the core."], "caution": "Some of these results are doubtful; see the notes after them.", "structure": {"origin_choice": 2, "cell": {"a": 9.506}, "sites": [["Pb", "8e", 0.3832, 0.3832, 0.3832], ["Sm", "4b", 0, 0, 0], ["Al", "12f", 0.5, 0.25, 0.75], ["O", "8e", 0.1404, 0.1404, 0.1404], ["O", "24k", 0.0928, 0.0928, 0.7642]], "relaxed_in": "r²SCAN", "starting_structure": "a measured one from the Crystallography Open Database"}, "values": {"stable_charges": null, "transition_levels": null}, "ground_state": {"method": "r²SCAN", "program": "our DFT code", "energy_above_hull_meV_per_atom": 18, "magnetic_order_without_4f_moments": "none"}, "notes_on_the_results": {"notes": ["The perfect crystal gains by a distortion that a defect or a carrier set off in another calculation, so it is probably unstable at 0 K, and these numbers are for the undistorted form.", "Charges from +2 to −2 were calculated, in a supercell of 56 atoms whose images lie 9.5 Å apart. There, at one mean-value k-point, away from Γ, VASP relaxed 18 defect structures with PBEsol, and then, with r²SCAN, the best at each charge that the defect held. A relaxation stops, often at its first step in the second functional, once it is predicted to gain under 4 meV more in the first or 8 meV in the second, and that gain is counted. One that runs out of steps may have up to 50 meV left. The size correction (after Kumagai and Oba) uses a static permittivity of 14.6.", "VASP then ran HSE06 on four of the defect's structures and on the perfect cell, with the atoms held. Those are the states that were stable in r²SCAN or might become so, and the hybrid hasn't tested any other charge. The valence-band top is the perfect cell's highest level, moved by r²SCAN's step from its k-point to the true top, and the gap of 4.1 eV is HSE06's by our DFT code. These values leave out spin–orbit coupling, which narrows the ground state's gap by 0.46 eV. The 4f electrons of Sm are held in the core, so any band edge, level or trapping that they would bring is left out.", "Its levels in HSE06 aren't settled, since the study in r²SCAN, with self-interaction taken out, traps a hole on it, and the hybrid binds it less than that study does, and by under 0.6 eV if at all, on a structure from that study.", "Counting from the valence-band top, the study from r²SCAN's energies, in the same gap, has (+1/0) at 0.61 eV; (0/−2) at 4.06 eV. That study's energy at a charge of +1 isn't plain r²SCAN's, whose self-interaction tends to spread a carrier. The trapped hole's energy is taken from its orbital, as calculated in the same structure without that carrier. Not all of that study's levels are settled.", "These further numbers aren't settled. By HSE06's own states, at +1, 0, −1 and −2, (+1/0) lies 0.38 eV above the valence-band top.", "The remaining notes are on the crystal's structure and ground state.", "The ground state's band edges weren't searched for again with spin–orbit coupling, so its gap with that may be too wide."]}, "run_times": {"this_property": ["Our DFT code, r²SCAN single point (56 atoms, 3×3×3 k-mesh): 30 s on 4 vCPUs (Intel Xeon).", "Our DFT code, HSE06 single point with band energies (56 atoms, 2×2×2 k-mesh, bands at 1 k-point): 3.1 min on 32 vCPUs (Intel Xeon).", "Our DFT code, r²SCAN single point with band energies (56 atoms, 3×3×3 k-mesh, bands at 4 k-points): 13 s on 16 vCPUs (Intel Xeon).", "Our DFT code, r²SCAN DFPT Γ-point phonons, permittivity and Born charges with their ground state (56 atoms, 3×3×3 k-mesh): 25 min on 16 vCPUs (AMD EPYC).", "pydefect, finite-size charge corrections, 26 runs: 1 to 5 s each on 4 vCPUs (AMD EPYC), summing to 64 s.", "Its runs, timed or not, include those on the perfect crystal, and the semilocal search for the defect's structures."]}}